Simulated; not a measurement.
{"formula": "GaAl3N4", "space_group": "Cm", "property": "point defect", "of": {"defect": "O on N's site", "site": ["N", "2a", 0.4357, 0, 0.7633]}, "method": {"name": "r²SCAN supercell at one k-point, searched from several starting structures in PBEsol, corrected for its size, and set against HSE06's band edges", "program": "VASP 6.6.1, with our DFT code for the band edges and the permittivity, and pydefect 0.10.1 for the correction", "known_error": "Twenty donors' levels were 0.15 eV from measured ones on average, but the seven deeper than 0.1 eV were 0.4 off and the worst 1.4; formation energies were 0.5 eV off for Schottky and Frenkel pairs, nearly all in halides, and a like calculation of neutral oxygen vacancies was 0.8 eV off."}, "notes": ["The remaining notes are on the crystal's structure and ground state.", "The gap in r²SCAN is typically 20 to 30% too narrow, by our tests."], "caution": "Some of these results are doubtful; see the notes after them.", "structure": {"cell": {"a": 11.437, "b": 3.125, "c": 5.41, "beta": 118.23}, "sites": [["Ga", "2a", 0, 0, 0], ["Al", "2a", 0.2479, 0, 0.5825], ["Al", "2a", 0.4992, 0, 0.4999], ["Al", "2a", 0.7503, 0, 0.0836], ["N", "2a", 0.1937, 0, 0.1936], ["N", "2a", 0.4357, 0, 0.7633], ["N", "2a", 0.6886, 0, 0.6899], ["N", "2a", 0.9389, 0, 0.2791]], "relaxed_in": "r²SCAN", "starting_structure": "an ordered model of a disordered alloy, made by putting other elements into a structure from the Materials Project or the Crystallography Open Database and relaxing it with the learned potential PET-OMat"}, "values": {"host_band_gap_eV": 4.89, "stable_charges": null, "transition_levels": [{"charges": "+1/0", "above_valence_band_eV": null, "below_conduction_band_eV": null}, {"charges": "0/-1", "above_valence_band_eV": null, "below_conduction_band_eV": null}], "formation_energy_with_fermi_level_at_valence_band_top_eV": {"+1": -2.01, "0": null, "-1": 6.79}, "formation_energy_with_fermi_level_in_mid_gap_eV": 0.44, "growth_for_these_energies": {"favours_the_defect": "most", "chemical_potentials_from_elements_at_0_K_eV": {"O": -4.21, "N": -1.31}, "in_equilibrium_with": ["elemental Ga", "solid AlN from the Materials Project", "solid Al₂O₃ from the Materials Project"]}, "unpaired_electrons": {"+1": 0, "0": 1, "-1": 0}}, "ground_state": {"method": "r²SCAN", "program": "our DFT code", "energy_above_hull_meV_per_atom": 5, "magnetic_order": "none"}, "notes_on_the_results": {"notes": ["Charges from +1 to −1 were calculated, in a supercell of 64 atoms whose images lie 9.7 Å apart. There, at one mean-value k-point, away from Γ, VASP relaxed eleven defect structures with PBEsol, and then, with r²SCAN, the best at each charge that the defect held. A relaxation stops, often at its first step in the second functional, once it is predicted to gain under 4 meV more in the first or 8 meV in the second, and that gain is counted. One that runs out of steps may have up to 50 meV left. The size correction (after Kumagai and Oba) uses a static permittivity of 8.1 to 9.4 by axis. Of three sites it is on the one that is lowest at a charge of +1, by 0.04 and 0.09 eV in PBEsol. Its other charges were started only there, and on another site its levels may differ. Of the four sites that N has, only three were calculated.", "Aligned by the mean electrostatic potential, HSE06's valence-band top lies 0.64 eV below r²SCAN's, and its conduction-band bottom 0.14 eV above r²SCAN's, whose gap is 4.12 eV with the supercell's settings. Unless it is said below, a deep level stays put while those edges move, so its depth changes by that edge's shift.", "The charges' crossing (+1/−1) lies 4.40 eV above the valence-band top.", "At a charge of +1, it has 2 Al at 1.92 Å and 2 Ga at 2.03 Å, where N had 2 Al at 1.89 Å and 2 Ga at 1.93 Å. At a charge of −1, it has 2 Al at 1.75 to 1.78 Å and 1 Ga at 1.99 Å, where N had 2 Al at 1.89 Å and 2 Ga at 1.93 Å, and lies 0.8 Å off the site. At a charge of 0 the defect has the localised electron. 33% of its orbital is on one Ga, with 17% on one O, 18% in all on two N and 7% on another Ga nearby. The first Ga's 3 bonds to N, of 1.91 Å, lengthen by 0.06 Å, and its bond to O, of 2.03 Å, lengthens by 0.28 Å.", "These energies put the crystal 5 meV per atom above its competing phases of other formulas, which is within the functional's error, so it is taken as level with them, which narrows the chemical potentials' range or fixes them.", "The following capture's numbers are only for information, and aren't settled, since the energy of one of its two charges isn't. At a charge of 0 the defect can capture a hole from the valence-band top, which frees 4.19 eV. The atoms then move, by 2.4 amu^½ Å in mass-weighted distance, and give 1.31 eV to phonons, so the emission peaks at 2.88 eV. Of that relaxation, 0.22 eV is the correction for the cell's size, mostly for the ions' polarisation beyond it. The motion and its forces are only those within the cell. By the forces that set off that motion, the phonons' mean energy is 60 meV, and so the Huang–Rhys factor is 22. That makes the band 0.66 eV wide at half its height in the cold, and 0.73 eV at 300 K. The two states' parabolas cross 1.6 eV up, which is the classical barrier to capture without light. Any error in HSE06's gap passes into these energies.", "At a charge of 0 the electron is loosely trapped. In our tests such ones came out up to 1.1 eV deeper than in HSE06, so that charge's energy and levels aren't settled.", "These numbers aren't settled, and are only for information. The charges that came out stable are +1, 0 and −1. With the Fermi level at the valence-band top, the formation energy came out at 2.18 eV at a charge of 0. A localised carrier's energy is from an orbital of the distorted cell without it, and moves with its band edge from r²SCAN to HSE06. Counted from the valence-band top, the runs put the level (+1/0) at 4.18 eV and the level (0/−1) at 4.61 eV.", "N₂ and O₂ are taken as no richer than at 1000 K and 1 bar, and all else is at 0 K. With the Fermi level less than 2.01 eV above the valence-band top its energy is below zero, so it would form until it had pushed the Fermi level back.", "Only the nearest neighbours are listed, so longer bonds may be left out. HSE06 often makes so wide a gap too narrow, by a few tenths of an eV or, in the widest, by over 2 eV, so levels may lie further from one edge or both than is given, and one just inside the true gap may be missed. The edges' error also passes into the formation energies of charged states, and of those with a shallow or localised carrier.", "Another form of this crystal is 3 meV per atom lower, so this one may be unstable to a distortion that this supercell can't hold."]}, "run_times": {"this_property": ["Our DFT code, r²SCAN single point (8 atoms, 120 k-points): 4 s on 4 vCPUs (Intel Xeon 6975P-C).", "Our DFT code, HSE06 single point (8 atoms, 72 k-points): 10 s on 16 vCPUs (AMD EPYC).", "Our DFT code, r²SCAN single point with band energies (8 atoms, 243 k-points, bands at 4 k-points): 7 s on 4 vCPUs (AMD EPYC 9R45).", "Our DFT code, r²SCAN DFPT Γ-point phonons, permittivity and Born charges with their ground state (8 atoms, 120 k-points, further k-points of its own for the field's response): 43 s on 4 vCPUs (Intel Xeon Platinum 8488C).", "pydefect, finite-size charge corrections, 17 runs: 2 to 3 s each on 4 vCPUs, summing to 39 s.", "Its runs, timed or not, include those on the perfect crystal, and any on an element, but not those behind its hull of competing phases."]}}